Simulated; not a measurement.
{"formula": "Mg5(BO3)3F", "space_group": "Pnma", "property": "point defect", "of": {"defect": "O vacancy", "site": ["O", "8d", 0.0079, 0.1352, 0.8112]}, "method": {"name": "HSE06 supercell at one k-point, with the atoms held where r²SCAN left them after a search in PBEsol, and corrected for its size", "program": "VASP 6.6.1, with our DFT code for the band gap and the permittivities, and pydefect 0.10.1 for the correction", "known_error": "Seven anion vacancies' levels were 0.5 eV from measured ones on average."}, "notes": ["Charges from +2 to −2 were calculated, in a supercell of 144 atoms whose images lie 9.1 Å apart. There, at one mean-value k-point, away from Γ, VASP relaxed eleven defect structures with PBEsol, and then, with r²SCAN, the best at each charge that the defect held. A relaxation stops, often at its first step in the second functional, once it is predicted to gain under 4 meV more in the first or 8 meV in the second, and that gain is counted. One that runs out of steps may have up to 50 meV left. The size correction (after Kumagai and Oba) uses a static permittivity of 6.5 to 7.2 by axis. Of three sites it is on the one that is lowest at a charge of +2, by 0.70 and 1.06 eV in PBEsol. Its other charges were started only there, and on another site its levels may differ. Of the five sites that O has, only three were calculated.", "The remaining notes are on the crystal's structure and ground state.", "The gap in r²SCAN is typically 20 to 30% too narrow, by our tests."], "caution": "Some of these results are doubtful; see the notes after them.", "values": {"host_band_gap_eV": 7.27, "stable_charges": [2, 0, -1, -2], "further_charges_may_be_stable": true, "transition_levels": [{"charges": "+2/0", "above_valence_band_eV": 3.86, "below_conduction_band_eV": 3.41}, {"charges": "0/-1", "above_valence_band_eV": 6.92, "below_conduction_band_eV": 0.35}, {"charges": "-1/-2", "above_valence_band_eV": 7.25, "below_conduction_band_eV": 0.02}]}, "structure": {"cell": {"a": 10.046, "b": 14.822, "c": 4.528}, "sites": [["Mg", "4c", 0.0808, 0.25, 0.0027], ["Mg", "8d", 0.1312, 0.0571, 0.4996], ["Mg", "8d", 0.1515, 0.6487, 0.4891], ["B", "4c", 0.2223, 0.25, 0.4538], ["B", "8d", 0.0743, 0.576, 0.0354], ["O", "4c", 0.2537, 0.25, 0.7486], ["O", "8d", 0.0079, 0.1352, 0.8112], ["O", "8d", 0.0542, 0.5546, 0.7431], ["O", "8d", 0.1845, 0.5455, 0.194], ["O", "8d", 0.2007, 0.171, 0.2975], ["F", "4c", 0.4427, 0.25, 0.1849]], "relaxed_in": "r²SCAN", "starting_structure": "a calculated one from the Materials Project"}, "ground_state": {"method": "r²SCAN", "program": "our DFT code", "energy_above_hull_meV_per_atom": 0, "magnetic_order": "none"}, "notes_on_the_results": {"notes": ["VASP then ran HSE06 on five of the defect's structures and on the perfect cell, with the atoms held. Those are the states that were stable in r²SCAN or might become so, and the hybrid hasn't tested any other charge. The valence-band top is the perfect cell's highest level, moved by r²SCAN's step from its k-point to the true top, and the gap of 7.3 eV is HSE06's by our DFT code.", "As the Fermi level rises through the gap, the defect's charge goes from +2 to 0, then −1, then −2. (+2/0) lies 3.86 eV above the valence-band top and 3.41 eV below the conduction-band bottom. It takes more than one electron at once (negative U), and there the charge +1 lies 0.31 eV higher. (0/−1) lies 6.92 eV above the valence-band top and 0.35 eV below the conduction-band bottom. (−1/−2) lies 7.25 eV above the valence-band top and 0.02 eV below the conduction-band bottom.", "Counting from the valence-band top, the study from r²SCAN's energies, in the same gap, has (+2/0) at 3.78 eV; (0/−1) at 6.88 eV.", "At a charge of +2, its nearest B (at first 1.39 Å away) moves about 0.5 Å outwards. At a charge of 0, its nearest B (at first 1.39 Å away) moves about 0.1 Å inwards. At a charge of −1, with one unpaired electron and 54% of the atoms' spin on one B, its nearest B (at first 1.39 Å away) moves about 0.25 Å inwards. At a charge of −2, its nearest B (at first 1.39 Å away) moves about 0.2 Å inwards.", "That near the conduction-band bottom, and at so high a charge, (−1/−2) may not lie in the gap at all, given the error of the correction for the cell's size.", "The study in r²SCAN has these doubts, which the hybrid hasn't tested. With the Fermi level at the conduction-band bottom, F on O's site and a distant vacancy of F together cost 1.6 eV less, so there this vacancy may turn into such a pair.", "In the study in r²SCAN, the last electron at a charge of −1 and −2 is bound hardly more deeply, if at all, than one that traps itself in the perfect crystal, which gains 0.73 eV with its self-interaction avoided. So it may belong or pass to the host, and those charges may not be stable. HSE06 often makes so wide a gap too narrow, by a few tenths of an eV or, in the widest, by over 2 eV, so levels may lie further from one edge or both than is given, and one just inside the true gap may be missed."]}, "run_times": {"this_property": ["Our DFT code, r²SCAN single point (72 atoms, 16 k-points): 11 s on 16 vCPUs (AMD EPYC).", "Our DFT code, HSE06 single point with band energies (72 atoms, 8 k-points, bands at 1 k-point): 3.1 min on 32 vCPUs (AMD EPYC).", "Our DFT code, r²SCAN single point with band energies (72 atoms, 32 k-points, bands at 4 k-points): 20 s on 16 vCPUs (AMD EPYC).", "Our DFT code, r²SCAN DFPT Γ-point phonons, permittivity and Born charges with their ground state (72 atoms, 16 k-points, further k-points of its own for the field's response): 5.1 min on 16 vCPUs (AMD EPYC).", "pydefect, finite-size charge corrections, 18 runs: 3 to 4 s each on 4 vCPUs (AMD EPYC), summing to 55 s.", "Its runs, timed or not, include those on the perfect crystal, and the semilocal search for the defect's structures."]}}